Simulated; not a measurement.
{"series": "Al0.67Sc0.33N with 8 X on cation sites, in a cell of 48 formula units, stress-free", "what_changes": "the element X", "about": "These values are gathered from the members' own records, and the series may have further members that aren't given here. A pair of members is compared in the methods that have both. The methods disagree on it if two put it in opposite orders, each by more than any stated margin, and it's otherwise too close to tell if one is within that margin. Signs are counted likewise. A percentage is null where the mean size is within the margin. Agreement between methods doesn't show that they're right.", "quantities": [{"quantity": "the rock salt phase's energy over the wurtzite phase's, in meV per formula unit", "methods_and_checks": ["DFT, from structures that the learned potential PET-MAD proposed. Each semilocal functional has its own relaxations, and any other method is a single point on those of r²SCAN+rVV10. Rock salt's cations are always quasi-random. The nearest checks against measurements follow, for r²SCAN+rVV10. The dopant's share past which rock salt is lower than wurtzite, against where it first appears in films: 33% off on 4 values (mark 25%). This missed our marks. It's 49% against 35 to 40% in AlScN, 37% against 58% in ZnMgO, and 19% against 30% in AlCrN."], "members": [{"member": "B", "note": "Its own record lists a doubt. In r²SCAN, the rock salt phase distorted past our own limit of 0.40 Å rms.", "r²SCAN+rVV10": 121.0, "PBEsol": 77.6, "LDA": 65.2, "HSE06": 128.8}, {"member": "Y", "r²SCAN+rVV10": 95.3, "r²SCAN": 139.3, "PBEsol": 32.0, "LDA": 13.4, "HSE06": 112.3}, {"member": "La", "note": "Its own record lists a doubt. In r²SCAN, the rock salt phase distorted past our own limit of 0.40 Å rms.", "r²SCAN+rVV10": 198.2, "PBEsol": 137.4, "LDA": 122.8, "HSE06": 219.2}, {"member": "Lu", "r²SCAN+rVV10": 51.9, "r²SCAN": 99.4, "PBEsol": -7.3, "LDA": -29.8, "HSE06": 79.3}, {"member": "Gd", "r²SCAN+rVV10": 138.1, "r²SCAN": 181.7, "PBEsol": 74.6, "LDA": 56.5, "HSE06": 160.6}, {"member": "In", "r²SCAN+rVV10": 165.1, "r²SCAN": 214.0, "PBEsol": 113.0, "LDA": 93.2, "HSE06": 195.0}, {"member": "Ga", "r²SCAN+rVV10": 175.6, "r²SCAN": 223.7, "PBEsol": 111.8, "LDA": 92.2, "HSE06": 195.4}], "agreement": {"margin": 2.0, "all methods": {"on_each_member's_sign": {"agree": 6, "disagree": 1}, "on_each_pair's_order": {"agree": 19, "disagree": 1, "too_close_to_tell": 1}}, "PBEsol against r²SCAN+rVV10": {"on_each_member's_sign": {"agree": 6, "disagree": 1}, "on_each_pair's_order": {"agree": 19, "disagree": 1, "too_close_to_tell": 1}, "mean_difference": -58.0, "mean_absolute_difference_as_percent_of_the_mean_size": 43.0, "mean_absolute_difference_in_changes_between_members_as_percent_of_their_mean_size": 13.7}, "LDA against r²SCAN+rVV10": {"on_each_member's_sign": {"agree": 6, "disagree": 1}, "on_each_pair's_order": {"agree": 19, "disagree": 1, "too_close_to_tell": 1}, "mean_difference": -76.0, "mean_absolute_difference_as_percent_of_the_mean_size": 56.3, "mean_absolute_difference_in_changes_between_members_as_percent_of_their_mean_size": 17.0}, "HSE06 against r²SCAN+rVV10": {"on_each_member's_sign": {"agree": 7, "disagree": 0}, "on_each_pair's_order": {"agree": 20, "disagree": 0, "too_close_to_tell": 1}, "mean_difference": 20.8, "mean_absolute_difference_as_percent_of_the_mean_size": 15.4, "mean_absolute_difference_in_changes_between_members_as_percent_of_their_mean_size": 14.0}, "r²SCAN against r²SCAN+rVV10": {"on_each_member's_sign": {"agree": 5, "disagree": 0}, "on_each_pair's_order": {"agree": 10, "disagree": 0}, "mean_difference": 46.4, "mean_absolute_difference_as_percent_of_the_mean_size": 37.1, "mean_absolute_difference_in_changes_between_members_as_percent_of_their_mean_size": 4.6}}}, {"quantity": "the wurtzite phase's gap, in eV", "methods_and_checks": ["DFT, from structures that the learned potential PET-MAD proposed. Each semilocal functional has its own relaxations, and any other method is a single point on those of r²SCAN+rVV10. The gap counts a defect's level. The nearest checks against measurements follow. The HSE06 gap, against AlScN, AlBN, AlYN and ZnMgO films: 12% off on 13 values (mark 10%); the changes are 39% off; 7 of 8 go the right way. This missed our marks."], "members": [{"member": "B", "r²SCAN+rVV10": 2.53, "r²SCAN": 2.51, "PBEsol": 2.22, "LDA": 2.2, "HSE06": 3.39}, {"member": "Y", "r²SCAN+rVV10": 3.12, "r²SCAN": 3.17, "PBEsol": 2.65, "LDA": 2.54, "HSE06": 3.97}, {"member": "La", "r²SCAN+rVV10": 2.49, "r²SCAN": 2.5, "PBEsol": 2.1, "LDA": 2.12, "HSE06": 3.24}, {"member": "Lu", "r²SCAN+rVV10": 3.23, "r²SCAN": 3.32, "PBEsol": 2.63, "LDA": 2.4, "HSE06": 4.07}, {"member": "Gd", "r²SCAN+rVV10": 3.02, "r²SCAN": 3.06, "PBEsol": 2.61, "LDA": 2.55, "HSE06": 3.84}, {"member": "In", "r²SCAN+rVV10": 3.16, "r²SCAN": 3.18, "PBEsol": 2.68, "LDA": 2.83, "HSE06": 3.89}, {"member": "Ga", "r²SCAN+rVV10": 3.7, "r²SCAN": 3.75, "PBEsol": 3.23, "LDA": 3.19, "HSE06": 4.58}], "agreement": {"margin": 0.03, "all methods": {"on_each_member's_sign": {"agree": 7, "disagree": 0}, "on_each_pair's_order": {"agree": 15, "disagree": 4, "too_close_to_tell": 2}}, "r²SCAN against r²SCAN+rVV10": {"on_each_member's_sign": {"agree": 7, "disagree": 0}, "on_each_pair's_order": {"agree": 19, "disagree": 0, "too_close_to_tell": 2}, "mean_difference": 0.0343, "mean_absolute_difference_as_percent_of_the_mean_size": 1.3, "mean_absolute_difference_in_changes_between_members_as_percent_of_their_mean_size": 8.5}, "PBEsol against r²SCAN+rVV10": {"on_each_member's_sign": {"agree": 7, "disagree": 0}, "on_each_pair's_order": {"agree": 17, "disagree": 1, "too_close_to_tell": 3}, "mean_difference": -0.447, "mean_absolute_difference_as_percent_of_the_mean_size": 14.7, "mean_absolute_difference_in_changes_between_members_as_percent_of_their_mean_size": 21.5}, "LDA against r²SCAN+rVV10": {"on_each_member's_sign": {"agree": 7, "disagree": 0}, "on_each_pair's_order": {"agree": 17, "disagree": 3, "too_close_to_tell": 1}, "mean_difference": -0.489, "mean_absolute_difference_as_percent_of_the_mean_size": 16.1, "mean_absolute_difference_in_changes_between_members_as_percent_of_their_mean_size": 41.4}, "HSE06 against r²SCAN+rVV10": {"on_each_member's_sign": {"agree": 7, "disagree": 0}, "on_each_pair's_order": {"agree": 20, "disagree": 1}, "mean_difference": 0.819, "mean_absolute_difference_as_percent_of_the_mean_size": 27.0, "mean_absolute_difference_in_changes_between_members_as_percent_of_their_mean_size": 13.5}}}, {"quantity": "the barrier to uniform reversal by the layered hexagonal structure, in meV per formula unit", "methods_and_checks": ["DFT, from structures that the learned potential PET-MAD proposed. Each semilocal functional has its own relaxations, and any other method is a single point on those of r²SCAN+rVV10. A barrier is its top over the starting state, so it leaves out the larger climb from any lower structure on the way. Barriers have no measured values. The nearest checks against measurements follow, for r²SCAN+rVV10. The steepest slope of a uniform reversal's energy against its polarisation, in stress-free cells, against alloy films' coercive fields: 4.0 times as large on 9 values (mark 50%). This missed our marks. In clamped AlScN it's 6 times. Films switch by nuclei and moving walls. That slope's relative changes, against those of coercive fields: the changes are 39% off; 12 of 14 go the right way. This met our marks."], "members": [{"member": "B", "r²SCAN+rVV10": 191.8, "r²SCAN": 197.1, "PBEsol": 156.9, "LDA": 154.8, "HSE06": 195.7}, {"member": "Y", "r²SCAN+rVV10": 89.4, "r²SCAN": 97.8, "PBEsol": 58.2, "LDA": 54.1, "HSE06": 85.6}, {"member": "La", "r²SCAN+rVV10": 150.9, "r²SCAN": 157.2, "PBEsol": 115.5, "LDA": 112.9, "HSE06": 147.6}, {"member": "Lu", "r²SCAN+rVV10": 65.0, "r²SCAN": 74.5, "PBEsol": 36.6, "LDA": 30.4, "HSE06": 67.0}, {"member": "Gd", "r²SCAN+rVV10": 111.9, "r²SCAN": 120.3, "PBEsol": 79.5, "LDA": 75.7, "HSE06": 110.0}, {"member": "In", "r²SCAN+rVV10": 122.8, "r²SCAN": 133.8, "PBEsol": 95.5, "LDA": 89.4, "HSE06": 126.9}, {"member": "Ga", "r²SCAN+rVV10": 120.6, "r²SCAN": 131.6, "PBEsol": 89.8, "LDA": 83.5, "HSE06": 121.5}], "agreement": {"margin": 2.0, "all methods": {"on_each_member's_sign": {"agree": 7, "disagree": 0}, "on_each_pair's_order": {"agree": 21, "disagree": 0}}, "r²SCAN against r²SCAN+rVV10": {"on_each_member's_sign": {"agree": 7, "disagree": 0}, "on_each_pair's_order": {"agree": 21, "disagree": 0}, "mean_difference": 8.56, "mean_absolute_difference_as_percent_of_the_mean_size": 7.0, "mean_absolute_difference_in_changes_between_members_as_percent_of_their_mean_size": 5.4}, "PBEsol against r²SCAN+rVV10": {"on_each_member's_sign": {"agree": 7, "disagree": 0}, "on_each_pair's_order": {"agree": 21, "disagree": 0}, "mean_difference": -31.5, "mean_absolute_difference_as_percent_of_the_mean_size": 25.9, "mean_absolute_difference_in_changes_between_members_as_percent_of_their_mean_size": 7.6}, "LDA against r²SCAN+rVV10": {"on_each_member's_sign": {"agree": 7, "disagree": 0}, "on_each_pair's_order": {"agree": 21, "disagree": 0}, "mean_difference": -35.9, "mean_absolute_difference_as_percent_of_the_mean_size": 29.5, "mean_absolute_difference_in_changes_between_members_as_percent_of_their_mean_size": 4.0}, "HSE06 against r²SCAN+rVV10": {"on_each_member's_sign": {"agree": 7, "disagree": 0}, "on_each_pair's_order": {"agree": 21, "disagree": 0}, "mean_difference": 0.271, "mean_absolute_difference_as_percent_of_the_mean_size": 2.3, "mean_absolute_difference_in_changes_between_members_as_percent_of_their_mean_size": 8.2}}}, {"quantity": "the barrier on the lowest free path found, in meV per formula unit", "methods_and_checks": ["DFT, from structures that the learned potential PET-MAD proposed. Each semilocal functional has its own relaxations, and any other method is a single point on those of r²SCAN+rVV10. A barrier is its top over the starting state, so it leaves out the larger climb from any lower structure on the way. On a free path the rows of atoms needn't reverse in step, so its barrier depends on the cell's size. The main method is r²SCAN+rVV10. The other methods have only the saddle that is highest in the main one. Barriers have no measured values. The nearest checks against measurements follow, for r²SCAN+rVV10. The steepest slope of a uniform reversal's energy against its polarisation, in stress-free cells, against alloy films' coercive fields: 4.0 times as large on 9 values (mark 50%). This missed our marks. In clamped AlScN it's 6 times. Films switch by nuclei and moving walls. That slope's relative changes, against those of coercive fields: the changes are 39% off; 12 of 14 go the right way. This met our marks."], "members": [{"member": "B", "r²SCAN+rVV10": 57.7, "r²SCAN": 56.4, "PBEsol": 48.2, "LDA": 48.2, "HSE06": 59.0}, {"member": "Y", "r²SCAN+rVV10": 42.7, "r²SCAN": 41.6, "PBEsol": 38.9, "LDA": 38.5, "HSE06": 40.0}, {"member": "La", "r²SCAN+rVV10": 35.6, "r²SCAN": 33.0, "PBEsol": 32.3, "LDA": 34.5, "HSE06": 31.1}, {"member": "Lu", "note": "Its own record lists a doubt. In LDA no saddle was found near the free path's top, so it has no value there.", "r²SCAN+rVV10": 43.1, "r²SCAN": 45.8, "PBEsol": 26.1, "HSE06": 42.1}, {"member": "Gd", "r²SCAN+rVV10": 44.5, "r²SCAN": 42.6, "PBEsol": 42.3, "LDA": 43.0, "HSE06": 40.9}, {"member": "In", "r²SCAN+rVV10": 75.0, "r²SCAN": 73.3, "PBEsol": 71.6, "LDA": 72.2, "HSE06": 72.9}, {"member": "Ga", "r²SCAN+rVV10": 70.2, "r²SCAN": 67.9, "PBEsol": 66.4, "LDA": 68.1, "HSE06": 66.7}], "agreement": {"margin": 2.0, "all methods": {"on_each_member's_sign": {"agree": 7, "disagree": 0}, "on_each_pair's_order": {"agree": 17, "disagree": 3, "too_close_to_tell": 1}}, "r²SCAN against r²SCAN+rVV10": {"on_each_member's_sign": {"agree": 7, "disagree": 0}, "on_each_pair's_order": {"agree": 18, "disagree": 0, "too_close_to_tell": 3}, "mean_difference": -1.17, "mean_absolute_difference_as_percent_of_the_mean_size": 3.7, "mean_absolute_difference_in_changes_between_members_as_percent_of_their_mean_size": 10.1}, "PBEsol against r²SCAN+rVV10": {"on_each_member's_sign": {"agree": 7, "disagree": 0}, "on_each_pair's_order": {"agree": 17, "disagree": 1, "too_close_to_tell": 3}, "mean_difference": -6.14, "mean_absolute_difference_as_percent_of_the_mean_size": 11.7, "mean_absolute_difference_in_changes_between_members_as_percent_of_their_mean_size": 30.5}, "HSE06 against r²SCAN+rVV10": {"on_each_member's_sign": {"agree": 7, "disagree": 0}, "on_each_pair's_order": {"agree": 18, "disagree": 0, "too_close_to_tell": 3}, "mean_difference": -2.3, "mean_absolute_difference_as_percent_of_the_mean_size": 5.1, "mean_absolute_difference_in_changes_between_members_as_percent_of_their_mean_size": 12.8}, "LDA against r²SCAN+rVV10": {"on_each_member's_sign": {"agree": 6, "disagree": 0}, "on_each_pair's_order": {"agree": 14, "disagree": 0, "too_close_to_tell": 1}, "mean_difference": -3.53, "mean_absolute_difference_as_percent_of_the_mean_size": 6.5, "mean_absolute_difference_in_changes_between_members_as_percent_of_their_mean_size": 17.4}}}, {"quantity": "the polarisation that reverses by the layered hexagonal structure, in μC/cm²", "methods_and_checks": ["DFT, from structures that the learned potential PET-MAD proposed. Each semilocal functional has its own relaxations, and any other method is a single point on those of r²SCAN+rVV10. The nearest checks against measurements follow, for r²SCAN+rVV10. The polarisation, against the remanent one of AlScN, AlBN, AlYN, AlGdN, GaScN and ZnMgO films: 7% off on 15 values (mark 10%); the changes are 37% off; 6 of 6 go the right way. This met our marks."], "members": [{"member": "B", "r²SCAN+rVV10": 102.6, "r²SCAN": 103.5, "PBEsol": 99.9, "LDA": 100.0}, {"member": "Y", "r²SCAN+rVV10": 89.5, "r²SCAN": 91.5, "PBEsol": 85.8, "LDA": 84.2}, {"member": "La", "r²SCAN+rVV10": 95.9, "r²SCAN": 96.1, "PBEsol": 94.3, "LDA": 95.2}, {"member": "Lu", "r²SCAN+rVV10": 89.5, "r²SCAN": 91.8, "PBEsol": 84.2, "LDA": 80.0}, {"member": "Gd", "r²SCAN+rVV10": 93.2, "r²SCAN": 94.3, "PBEsol": 90.4, "LDA": 89.7}, {"member": "In", "r²SCAN+rVV10": 109.0, "r²SCAN": 109.5, "PBEsol": 108.8, "LDA": 109.6}, {"member": "Ga", "r²SCAN+rVV10": 112.8, "r²SCAN": 113.4, "PBEsol": 111.9, "LDA": 112.6}], "agreement": {"margin": 0.3, "all methods": {"on_each_member's_sign": {"agree": 7, "disagree": 0}, "on_each_pair's_order": {"agree": 20, "disagree": 0, "too_close_to_tell": 1}}, "r²SCAN against r²SCAN+rVV10": {"on_each_member's_sign": {"agree": 7, "disagree": 0}, "on_each_pair's_order": {"agree": 20, "disagree": 0, "too_close_to_tell": 1}, "mean_difference": 1.09, "mean_absolute_difference_as_percent_of_the_mean_size": 1.1, "mean_absolute_difference_in_changes_between_members_as_percent_of_their_mean_size": 8.3}, "PBEsol against r²SCAN+rVV10": {"on_each_member's_sign": {"agree": 7, "disagree": 0}, "on_each_pair's_order": {"agree": 20, "disagree": 0, "too_close_to_tell": 1}, "mean_difference": -2.46, "mean_absolute_difference_as_percent_of_the_mean_size": 2.5, "mean_absolute_difference_in_changes_between_members_as_percent_of_their_mean_size": 18.7}, "LDA against r²SCAN+rVV10": {"on_each_member's_sign": {"agree": 7, "disagree": 0}, "on_each_pair's_order": {"agree": 20, "disagree": 0, "too_close_to_tell": 1}, "mean_difference": -3.03, "mean_absolute_difference_as_percent_of_the_mean_size": 3.2, "mean_absolute_difference_in_changes_between_members_as_percent_of_their_mean_size": 36.6}}}]}